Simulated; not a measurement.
{"formula": "Ba2ZrS4", "space_group": "I4/mmm", "property": "the gap and the moments in HISS, a hybrid with two range separations", "method": {"name": "a middle-range hybrid, starting from the crystal as relaxed in r²SCAN+rVV10", "program": "dft", "run_in": "HISS", "in_general": "HISS has exact exchange only at middle range (Lucero et al., 2012). Spin–orbit coupling and zero-point motion are left out. Allowing for those, in our tests it usually beat HSE06 in main-group semiconductors above 1.5 eV (tetrahedral ones mostly within 0.3), copper and silver halides, and wide-gap ionic crystals, though there it stays too narrow. Narrower gaps were too wide, and transition-metal oxides' by up to 3 eV. The DFT code gives the levels and the moments, and our own scripts find the band edges among them.", "caveats": ["The authors of HISS fitted its three parameters partly to the band gaps of a small set of solids, and this crystal may have been among them."]}, "notes": ["The DFT code calculated the crystal as relaxed in r²SCAN+rVV10, with no atom moved, in HISS, which has exact exchange only at middle range, on PBE: at most 36%, where two electrons are 0.8 Å apart, and none where they meet or are far apart."], "structure": {"cell": {"a": 4.959, "c": 15.761}, "sites": [["Ba", "4e", 0, 0, 0.3582], ["Zr", "2a", 0, 0, 0], ["S", "4c", 0, 0.5, 0], ["S", "4e", 0, 0, 0.1636]], "relaxed_in": "r²SCAN+rVV10", "starting_structure": "a calculated one from the Materials Project"}, "values": {"band_gap_by_HISS_in_eV": 1.74, "excess_of_the_least_direct_gap_over_the_band_gap_by_HISS_in_eV": 0.21}, "notes_on_the_results": {"notes": ["Band gap (HISS): 1.74 eV, indirect, from the zone-boundary point k = (0.5, 0.5, 0) to Γ. The least direct gap is 1.95 eV, at Γ. r²SCAN+rVV10's own gap is 0.89 eV, and its least direct gap is 1.04 eV. Here k is in the reciprocal axes of the conventional cell."]}, "run_times": {"this_calculation": ["HISS single point with band energies (7 atoms, 72 k-points, bands at 2 k-points): 24 s on 16 vCPUs (AMD EPYC)."]}}